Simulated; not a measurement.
{"formula": "KBiIF3", "space_group": "C2/m", "property": "spin–orbit splittings at the band edges", "method": {"name": "r²SCAN with spin–orbit coupling", "program": "dft", "known_error": "In our tests on 11 semiconductors with no atom heavier than tellurium, r²SCAN's split-off energies were typically 5% under the measured ones (in Carrier and Wei, arXiv:cond-mat/0403409), while its gaps are usually too narrow, and its spin splittings have had only one test against measurement (Sakano et al., arXiv:1205.3005)."}, "notes": ["The bands, and so the gap, were made self-consistent with spin–orbit coupling, with no atom moved.", "The crystal has an inversion, which with time reversal keeps every level twofold, so no band's spins are split.", "Coordinates of k are in the reciprocal axes of the conventional cell.", "The remaining notes are on the crystal's structure and ground state.", "Without spin–orbit coupling, the gap in r²SCAN of a compound of Pb, Bi or Po can be far wider than the real one, as it is in PbTe and Bi₂Te₃.", "With spin–orbit coupling a gap in r²SCAN is usually too narrow, so it needn't be nearer the real one than the gap without."], "values": {"r²SCAN_gap_without_the_coupling_eV": 3.44, "r²SCAN_gap_with_the_coupling_eV": 2.51, "valence_top_at": "zone-boundary point k = (1, 0, 0)", "conduction_bottom_at": "near k = (0, 0.32, 0.02)", "valence_spin_splitting_meV": 0, "valence_spin_splitting_coefficient_α_eV_Å": 0, "conduction_spin_splitting_meV": 0, "conduction_spin_splitting_coefficient_α_eV_Å": 0}, "structure": {"cell": {"a": 14.878, "b": 4.213, "c": 9.54, "beta": 114.3}, "sites": [["K", "4i", 0.1672, 0, 0.1127], ["Bi", "4i", 0.4822, 0, 0.2778], ["I", "4i", 0.1486, 0, 0.5723], ["F", "4i", 0.0263, 0, 0.8173], ["F", "4i", 0.3468, 0, 0.0814], ["F", "4i", 0.4201, 0, 0.8287]], "relaxed_in": "r²SCAN", "starting_structure": "a calculated one from the Alexandria database"}, "ground_state": {"method": "r²SCAN", "program": "dft", "energy_above_hull_meV_per_atom": 23, "magnetic_order": "none"}, "notes_on_the_results": {"notes": ["Without the coupling, neither edge is a threefold level that lies clear of the other bands, so no split-off energy is given."]}, "run_times": {"this_property": ["r²SCAN+SOC single point with band energies (12 atoms, 36 k-points, with a search for the band edges over many further k-points): 7 s on 16 vCPUs (AMD EPYC)."]}}